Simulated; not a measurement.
{"formula": "Y4Sc3Rh2", "space_group": "C2/m", "property": "a calculation that gave no result", "of": {"calculation": "the spins' linear response", "settings": {"transition": "Curie", "functional": "r2SCAN"}}, "method": {"name": "the spins' linear response, for the crystal as relaxed in r²SCAN", "program": "dft"}, "caution": "The crystal's structure or ground state is in some doubt; see the notes after the results.", "structure": {"cell": {"a": 16.101, "b": 3.664, "c": 8.48, "beta": 112.5}, "sites": [["Y", "4i", 0.2293, 0, 0.1613], ["Y", "4i", 0.3819, 0, 0.6145], ["Sc", "2a", 0, 0, 0], ["Sc", "4i", 0.0712, 0, 0.6917], ["Rh", "4i", 0.3868, 0, 0.0685]], "relaxed_in": "r²SCAN", "starting_structure": "a calculated one from the Alexandria database"}, "ground_state": {"method": "r²SCAN", "program": "dft", "energy_above_hull_meV_per_atom": 59, "magnetic_order": "ferromagnetic"}, "notes_on_the_results": {"notes": ["The calculation in r²SCAN gave no ordering temperature. In this calculation the moments die, so there is nothing to couple.", "The remaining notes are on the crystal's structure and ground state.", "DFT often gives a metal weak moments that the real one lacks, so this one's may not be real."]}, "run_times": {"this_calculation": ["r²SCAN single point (9 atoms, 80 k-points, spin-polarised, light settings): 36 s on 4 vCPUs (AMD EPYC)."]}}